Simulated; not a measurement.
{"formula": "CaPtZn4", "space_group": "F-43m", "property": "electric field gradients and quadrupole couplings", "method": {"name": "r²SCAN", "program": "dft", "known_error": "In our tests on 74 crystals, 83 quadrupole couplings of various elements lay typically 10% from the measured ones, and within 25% four times in five, though small ones can be far off."}, "notes": ["The gradients are for atoms at rest. Vzz is the tensor's principal value of largest size. A coupling is the size of eQVzz/h, for the isotope's tabulated quadrupole moment Q (Stone, IAEA, INDC(NDS)-0833, 2021).", "Spin–orbit coupling is left out, which can move the gradients at and beside Pt. In our tests it moved some heavy elements' by next to nothing, and Bi's in Bi₂Se₃ by over half.", "The remaining notes are on the crystal's structure and ground state.", "In an intermetallic compound, boride, carbide or silicide of a transition metal, the gap in r²SCAN can be too wide as well as too narrow."], "structure": {"cell": {"a": 7.196}, "sites": [["Ca", "4a", 0, 0, 0], ["Pt", "4c", 0.25, 0.25, 0.25], ["Zn", "16e", 0.6238, 0.6238, 0.6238]], "relaxed_in": "r²SCAN", "starting_structure": "a calculated one from the Alexandria database"}, "values": {"sites": {"Ca": {"Vzz_1e21_V_per_m2": 0.0}, "Pt": {"Vzz_1e21_V_per_m2": 0.0}, "Zn": {"Vzz_1e21_V_per_m2": -2.21, "asymmetry": 0.0, "Vzz_axis": "along ⟨111⟩", "isotope": "67Zn", "quadrupole_coupling_size_MHz": 6.51, "highest_NQR_line_MHz": 1.95}}}, "ground_state": {"method": "r²SCAN", "program": "dft", "energy_above_hull_meV_per_atom": 37, "magnetic_order": "none"}, "notes_on_the_results": {"notes": ["Among the atoms of Zn, Vzz lies along 4 different directions."]}, "run_times": {"this_property": ["r²SCAN single point with electric field gradients, 2 runs (6 atoms): 14 s (2,000 k-points) and 25 s (16×16×16 k-mesh) on 4 vCPUs (AMD EPYC)."]}}